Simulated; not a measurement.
{"formula": "BaTbAgS3", "space_group": "C2/m", "property": "orbital make-up of the electronic states", "method": {"name": "r²SCAN+rVV10, with Löwdin's projections of the states", "program": "our DFT code", "known_error": "In our tests on 61 crystals, our DFT code and VASP agreed within 0.05 eV on a centre and 1 point on a share nine times in ten, but another choice of orbitals often changes a share by 10 to 60% of itself, and typically moves a centre by 0.1 eV, or by 0.3 for an early metal's d and 0.7 for a metal's p."}, "notes": ["Our DFT code projects the states on free atoms' orbitals, made orthogonal by Löwdin's method, and our own script averages over energy, so counts and shares are approximate.", "A shell's centre is the mean energy of the middle 80% of its filled states, over all its element's atoms, and its marks are the means around their 10% and 90% points. Its count includes its share of the bonds, so a formally empty shell has one too.", "Energies are from the valence-band top, and states are counted down to −12 eV, or −17 for Ba 5p, Tb 5d and S 3p. A shell may have gaps between its marks, so its centre is a mean and needn't be a level. Weight in a distant band can pull a mark far out, and the centre too.", "The shares of the highest filled and the lowest empty state are means over any states that are degenerate with them. Those within 0.3 eV can differ, since a flatter band nearby can outweigh that state.", "The rest of the states lies in shells that aren't named, such as most elements' outer s, or in no orbital, as between the atoms. Most metals' empty p shells aren't projected on, so their neighbours' counts and shares take in part of that weight.", "The empty d shell of Ba is projected on for the shares, and not for the counts.", "The d shells of Ba and Tb are wide enough to take in part of the neighbours' states, so their weight in the filled states can be too high.", "These states are calculated without spin–orbit coupling, which would split Ba 5p.", "The remaining notes are on the crystal's structure and ground state.", "A real form can lie above another if it is made at high pressure or temperature. DFT can also misrank two forms, as r²SCAN puts rutile above anatase, and hcp Co above bcc.", "Tb is calculated as trivalent, with its 4f electrons held in the core, so their moment and levels are left out. Its PAW file is pslibrary's, regenerated with an added f projector that was set by agreement with VASP.", "r²SCAN+rVV10 puts Cu's and Ag's filled d levels too high, so such a compound's gap is typically 0.6 to 1.1 eV too narrow, and can close."], "caution": "The crystal's structure or ground state is in some doubt; see the notes after the results.", "structure": {"cell": {"a": 17.476, "b": 4.049, "c": 8.521, "beta": 102.96}, "sites": [["Ag", "4i", 0.0196, 0, 0.7099], ["Ba", "4i", 0.3649, 0, 0.929], ["Tb", "4i", 0.3364, 0, 0.4178], ["S", "2a", 0, 0, 0], ["S", "2d", 0, 0.5, 0.5], ["S", "4i", 0.1736, 0, 0.368], ["S", "4i", 0.1768, 0, 0.8058]], "relaxed_in": "r²SCAN+rVV10", "starting_structure": "a calculated one from the Materials Project"}, "values": {"filled_shells": {"Ag 4d": {"electrons_per_atom": 9.9, "centre_eV": -3.33, "lower_mark_eV": -4.4, "upper_mark_eV": -1.5}, "Ba 5p": {"electrons_per_atom": 6.0, "centre_eV": -12.41, "lower_mark_eV": -13.3, "upper_mark_eV": -11.2}, "Tb 5d": {"electrons_per_atom": 1.8, "centre_eV": null, "lower_mark_eV": null, "upper_mark_eV": -1.8}, "S 3p": {"electrons_per_atom": 5.0, "centre_eV": -2.48, "lower_mark_eV": -4.2, "upper_mark_eV": -0.9}}, "shares_within_0.3_eV_of_the_valence_band_top_percent": {"S 3p": 63, "Ag 4d": 28, "Tb 5d": 4, "Ba 5d": 2, "the rest": 3}, "shares_within_0.3_eV_of_the_conduction_band_bottom_percent": {"Tb 5d": 44, "Ba 5d": 41, "S 3p": 6, "Ag 4d": 1, "the rest": 9}, "shares_of_the_highest_filled_state_percent": {"S 3p": 64, "Ag 4d": 29, "Tb 5d": 3, "Ba 5d": 2, "the rest": 1}, "shares_of_the_lowest_empty_state_percent": {"Tb 5d": 45, "Ba 5d": 44, "S 3p": 3, "Ag 4d": 1, "the rest": 7}}, "ground_state": {"method": "r²SCAN+rVV10", "program": "our DFT code", "energy_above_hull_meV_per_atom": 21, "magnetic_order_without_4f_moments": "none"}, "notes_on_the_results": {"notes": ["Part of Tb 5d lies far down, among the s bands, which pull its lower mark down to −12.2 eV, and can pull its centre too, which comes out at −3.97 eV, so neither is given as a value.", "The highest energy at which Ba 5p holds most of the states is −12.13 eV, with no empty range between that and the next filled states.", "The remaining notes are on the crystal's structure and ground state.", "The crystal lies 21 meV per atom above another structure of this formula, one from OQMD in space group Cmcm."]}, "run_times": {"this_property": ["Our DFT code, r²SCAN+rVV10 single point with density of states, 2 runs (12 atoms, 147 k-points, 1,372-point k-mesh for the density of states): 50 to 53 s each on 16 vCPUs (AMD EPYC).", "Of these, the runs added for the analysis of the shells (methods run: r²SCAN+rVV10) used 13 vCPU-minutes.", "Of these, the runs added for the analysis of the band edges (methods run: r²SCAN+rVV10) used 14 vCPU-minutes.", "A calculation may also rest on runs that weren't added for it."]}}